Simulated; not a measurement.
{"formula": "Y5Cu2Zn", "space_group": "I4/mcm", "property": "relaxed structure and formation energy", "method": {"name": "r²SCAN", "program": "dft", "known_error": "On alloys and other crystals with few anions or none in our tests, it missed measured formation enthalpies by 0.05 eV per atom and volumes by 1.5% on average. Its competing phases and elements may have used any of our builds. Put on one zero, their energies agreed within 0.13 meV per atom in nine of ten, but about one magnetic run in fifty ended in another state."}, "notes": ["A learned potential took the relaxation's first steps, and DFT finished it. No distortion of lower symmetry was looked for, except any that an order of spins or orbitals brings, so the crystal may be unstable against one.", "The hull is built from a list of measured and predicted phases of these elements, in the same method. Most of those were relaxed by a learned potential and then loosely by DFT, which in a few left the potential's cell as it was.", "In our tests the cohesive energies of 22 transition metals missed by 0.4 eV per atom on average, and a compound carries its elements' errors in proportion.", "The states at the Fermi level are averaged over about 0.1 eV.", "A label such as Y1 counts that element's sites, in the structure's order.", "The formation energy is relative to hcp Y (ferromagnetic in r²SCAN, unlike the real metal; the moments lower that metal by about 40 meV per Y atom), fcc Cu and hcp Zn.", "Our list of phases has no other structure of this formula, so none was compared."], "caution": "Some of these results are doubtful; see the notes after them.", "values": {"formation_energy_eV_per_atom": -0.174, "energy_above_hull_meV_per_atom": 49, "cohesive_energy_eV_per_atom": 3.91, "band_gap_eV": 0.0, "states_at_fermi_level_per_eV_per_atom": 1.15, "unenhanced_sommerfeld_coefficient_mJ_per_K2_per_mol_of_atoms": 2.72, "density_g_per_cm3": 5.4, "volume_Å3_per_atom": 24.51, "magnetic_order": "ferromagnetic", "kind_of_order_is_decided_in_this_method": false, "net_moment_μB_per_formula_unit": 0.66, "dimensions_of_bonding": 3, "is_polar": false, "nearest_neighbours_Å": {"Cu–Cu": 2.78, "Y–Cu": 2.9, "Y–Zn": 3.19}, "neighbours": {"Y1": "4 Cu at 3.10 Å, 2 Zn at 3.19 Å and 8 Y at 3.46 Å", "Y2": "3 Cu (2 at 2.90 and 1 at 2.99 Å), 2 Zn at 3.25 Å and 7 Y at 3.38 to 3.72 Å", "Cu": "1 Cu at 2.78 Å and 8 Y (4 at 2.90, 2 at 2.99 and 2 at 3.10 Å)", "Zn": "10 Y (2 at 3.19 and 8 at 3.25 Å)"}, "lowest_mixture_of_other_formulas": [{"formula": "YCu", "space_group": "Pnma", "share_of_atoms": 0.5, "formation_energy_eV_per_atom": -0.242, "structure_is_from": "the Materials Project"}, {"formula": "Y2Zn", "space_group": "Pnma", "share_of_atoms": 0.375, "formation_energy_eV_per_atom": -0.273, "structure_is_from": "OQMD"}, {"formula": "Y", "share_of_atoms": 0.125}], "energy_above_that_mixture_meV_per_atom": 49}, "structure": {"cell": {"a": 7.843, "c": 12.75}, "sites": [["Y", "4c", 0, 0, 0], ["Y", "16l", 0.1606, 0.6606, 0.1427], ["Cu", "8h", 0.3746, 0.8746, 0], ["Zn", "4a", 0, 0, 0.25]], "relaxed_in": "r²SCAN", "before_relaxation": {"source": "a calculated one from the Alexandria database", "space_group": "I4/mcm", "cell": {"a": 7.86, "c": 12.8}, "sites": [["Y", "4c", 0, 0, 0], ["Y", "16l", 0.1593, 0.6593, 0.1439], ["Cu", "8h", 0.3735, 0.8735, 0], ["Zn", "4a", 0, 0, 0.25]]}}, "notes_on_the_results": {"notes": ["The magnetic order is undecided, since the lowest states are too close to rank with confidence. DFT often gives a metal weak moments that the real one lacks, so this one's may not be real."]}, "run_times": {"relaxation_and_ground_state": ["The learned potential PET-MAD, first guess at the structure, which DFT may not use (16 atoms): 15 s on 4 vCPUs (AMD EPYC).", "r²SCAN single point, 3 runs (16 atoms): from 28 s (5×5×5 k-mesh, light settings) to 51 s (3×3×3 k-mesh, spin-polarised) on 4 vCPUs (Intel Xeon), summing to 1.9 min.", "r²SCAN single point, 7 runs (16 atoms, spin-polarised): from 23 s to 2.1 min (both of those: 5×5×5 k-mesh, light settings) on 16 vCPUs (Intel Xeon), summing to 7.3 min.", "r²SCAN relaxation, 3 runs (16 atoms): from 33 s (245 k-points, 4 steps) to 53 s (5×5×5 k-mesh, spin-polarised, 6 steps) on 16 vCPUs (Intel Xeon), summing to 2.3 min.", "r²SCAN single point with band energies (16 atoms, 245 k-points, bands at 70 k-points, spin-polarised): 1.8 min on 16 vCPUs (Intel Xeon).", "Together these used 3.2 vCPU-hours."]}}